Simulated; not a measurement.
{"material": "amorphous HfAl₂O₅", "defect": "interstitial F", "method": "These results are calculated by density functional theory, in the hybrid HSE06 unless a key names another functional. The film is modelled by 6 periodic cells, with no surface, which were chosen from 8 for a low energy and a wide gap. First the learned potential PET-MAD-S 1.6 quenched them from the melt at about 70 K/ps, with springs to keep hot anions from pairing. r²SCAN then aged each by keeping whichever of over 100 local disturbances lowered it, and r²SCAN+rVV10 relaxed it to zero stress. Plain r²SCAN then relaxed its atoms once more. Each site is a random hollow of a cell. The film only relaxes about the defect, and isn't melted or annealed with it, so an impurity that was there during growth may be bonded otherwise. The search can move the defect by a bond or more, and to another place at each charge. Our plane-wave PAW DFT code relaxed each charge at fixed volume and spin, first in r²SCAN (500 eV) from distorted starts and from the neighbouring charges' structures, and then in HSE06 (450 eV) from the best of those, at the k-point (¼, ¼, ¼), with Γ too for the band edges. Spin–orbit coupling and zero-point motion are left out. Charged cells have Kumagai and Oba's correction, and vertical levels that of Gake et al., both in our own code, with the film's dielectric constants from perturbation theory in r²SCAN, at Γ in one to three of its cells.", "known_error": "In our tests, mostly on vacancies, H and main-group guests in oxides and nitrides, a site's thermodynamic level in HSE06 moved by 0.05 eV in VASP at the same structures (root mean square), by 0.2 in a cell four times as large, and by 0.2 with 60% more starts, which moved a mean of six sites by 0.1. Most hardly moved, and a few by 1 eV or more. Those starts moved HSE06's vertical levels by 0.4 eV, and formation energies in both HSE06 and r²SCAN by 0.2, apart from two sites in Si₃N₄. Where we compared them, HSE06's gaps of such cells lay from about 1.5 eV under measured ones (SiO₂ and AlN) to about 1 over (Nb₂O₅), so whether a level near an edge is in a real film's gap isn't settled.", "check_against_measurements": "In HSE06, eleven vertical levels in amorphous oxides were 0.9 eV from measured absorption, photoemission and detrapping energies (root mean square), which misses our bar of 0.6, though an absorption also has the attraction that these leave out. The error in a change was 1.2 eV, against 2.1 for predicting none. HSE06's thermodynamic levels in two silicate glasses failed against redox potentials in melts: under 80% of pairs were in order, and changes were worse than predicting none. A melt compensates each charge and these cells don't, and the errors follow the defect's charge, by about 1 eV for each unit.", "definitions": "A level is the Fermi level at which two relaxed charges are equal in energy, whatever barrier lies between them. A vertical level keeps the atoms of its first charge, and has no attraction between electron and hole. Each method's edges are its own highest filled and lowest empty levels of the same cell with nothing added. They can be tail states, and they and the film's own traps can lie on the miscoordinated atoms that a fast quench leaves. U is the level at which a charge gains an electron less that at which it loses one. It is given only at sites where every carrier is on or beside the defect, so its mean needn't be the difference of the mean levels. A carrier counts as spread if under about half of it lies in a sphere of 15 atoms' volume. So small a cell can't hold a shallow, hydrogen-like state. A state with no unpaired electron is spin-restricted. Each method has its own state of each charge, which is the lowest that it found, except that one with a spread carrier has to be 0.7 eV lower to count, and one with a carrier trapped elsewhere 0.5 eV. Charges that weren't tried can be lower, as the film itself can trap further carriers. A bond is any contact within 0.45 Å of the covalent radii's sum that no third atom bridges at over 80°. Formation energies have the Fermi level at the method's own valence edge, and exchange atoms with F₂ molecules. They leave out what the glass itself gained, where undoing the defect shows a gain. An atom's spin or share is that in its Voronoi cell.", "charges_tried": ["0", "−1"], "site": "2 of 6", "place_angstrom": [7.45, 9.2, 6.78], "the_host_cells_atoms_by_number_of_bonds_in_r2scan": {"Al": {"4": 13, "5": 8, "6": 7}, "Hf": {"6": 6, "7": 7, "8": 1}, "O": {"2": 2, "3": 49, "4": 19}}, "structure_before_relaxing_made_from_the_r2scan_host": {"lattice_angstrom": [[10.732, -0.236, -0.228], [-0.23, 10.615, 0.02], [-0.227, 0.023, 10.949]], "positions_angstrom": {"Al1": [4.7, 9.43, 9.65], "Al2": [2.92, 1.14, 8.83], "Al3": [5.49, 3.4, 0.52], "Al4": [5.31, 6.59, 3.25], "Al5": [2.24, 4.52, 8.93], "Al6": [5.73, 9.26, 7.14], "Al7": [6.22, 8.2, 0.74], "Al8": [2.58, 7.55, 4.81], "Al9": [5.25, 9.54, 4.17], "Al10": [9.05, 7.23, 0.06], "Al11": [7.95, 2.32, 3.15], "Al12": [4.5, 2.11, 3.25], "Al13": [7.86, 7.38, 3.32], "Al14": [5.04, 6.18, 6.59], "Al15": [5.91, 1.43, 9.15], "Al16": [9.43, 2.27, 7.7], "Al17": [-0.6, 1.37, 5.15], "Al18": [4.65, 0.27, 1.13], "Al19": [2.67, 4.89, 3.55], "Al20": [5.08, 3.78, 8.22], "Al21": [10.55, 3.86, 3.59], "Al22": [0.62, 2.43, 10.45], "Al23": [8.09, 4.91, 1.52], "Al24": [1.06, 1.83, 2.57], "Al25": [8.66, 4.99, 9.36], "Al26": [5.43, 4.01, 4.84], "Al27": [6.66, 6.83, 8.88], "Al28": [0.74, 5.28, 6.14], "Hf29": [8.53, -0.19, 9.1], "Hf30": [0.55, 10.45, 7.16], "Hf31": [2.9, 3.01, 6.3], "Hf32": [6.69, 1.67, 5.87], "Hf33": [3.79, 6.57, 0.07], "Hf34": [2.6, 7.97, 8.03], "Hf35": [10.46, 7.96, 4.89], "Hf36": [9.47, 9.7, 1.72], "Hf37": [1.23, 9.52, 10.48], "Hf38": [2.37, 10.08, 3.18], "Hf39": [0.43, 5.35, 0.76], "Hf40": [8.85, 2.06, 0.38], "Hf41": [9.8, 7.6, 8.19], "Hf42": [8.47, 5.2, 6.17], "O43": [7.37, 1.32, 10.04], "O44": [5.61, 3.12, 9.79], "O45": [8.56, 1.0, 2.12], "O46": [9.34, 3.96, -0.15], "O47": [6.26, 10.12, 8.63], "O48": [1.96, 6.53, 0.77], "O49": [9.52, 6.05, 1.44], "O50": [4.96, 7.33, 1.59], "O51": [9.13, 8.64, 3.42], "O52": [10.24, 9.81, 8.72], "O53": [1.07, 6.51, 4.94], "O54": [5.51, 7.72, 10.0], "O55": [2.69, 1.59, 3.19], "O56": [4.2, 3.96, 3.42], "O57": [10.38, 6.22, 6.79], "O58": [1.9, 4.11, 4.96], "O59": [4.45, 4.78, 0.48], "O60": [4.18, 9.16, 7.9], "O61": [0.35, -0.11, 5.1], "O62": [10.02, 4.21, 5.24], "O63": [8.95, 3.92, 7.9], "O64": [4.89, 0.15, 2.99], "O65": [1.16, 4.1, 10.24], "O66": [5.64, 5.45, 8.22], "O67": [8.44, 1.53, 4.71], "O68": [5.61, 9.82, 0.44], "O69": [3.46, 6.46, 3.61], "O70": [-0.24, 8.7, 0.62], "O71": [7.01, 5.95, 2.56], "O72": [1.09, 4.65, 2.64], "O73": [3.33, 3.12, 8.55], "O74": [2.4, 1.25, 7.08], "O75": [1.44, 8.68, 6.45], "O76": [8.18, 8.29, 9.41], "O77": [8.15, 6.2, 7.97], "O78": [7.16, 3.35, 1.19], "O79": [6.3, 2.51, 3.73], "O80": [7.91, 8.2, 1.21], "O81": [7.03, 3.76, 5.82], "O82": [9.57, 8.8, 6.56], "O83": [0.73, 0.12, 2.37], "O84": [0.29, 2.5, 1.15], "O85": [4.73, 2.02, 1.36], "O86": [9.45, 0.06, -0.01], "O87": [5.92, 10.25, 5.67], "O88": [3.42, 6.95, 6.39], "O89": [2.99, 6.09, 9.05], "O90": [5.65, 2.14, 7.56], "O91": [9.93, 6.18, 9.88], "O92": [-0.16, 1.77, 6.82], "O93": [1.49, 4.33, 7.38], "O94": [4.53, 2.18, 5.2], "O95": [6.24, 8.18, 3.67], "O96": [9.89, 1.83, 9.33], "O97": [4.4, 0.63, 9.7], "O98": [8.98, 3.76, 2.75], "O99": [2.82, 10.04, 1.22], "O100": [1.99, 10.06, 8.61], "O101": [8.11, 1.12, 7.39], "O102": [6.15, 7.59, 7.14], "O103": [7.46, 5.95, 10.43], "O104": [1.76, 1.18, 10.21], "O105": [3.13, 8.56, 10.18], "O106": [1.31, 8.53, 3.74], "O107": [0.9, 7.92, 9.18], "O108": [0.13, 2.37, 3.92], "O109": [3.63, 9.02, 4.52], "O110": [5.69, 5.81, 4.9], "O111": [8.69, 6.62, 4.74], "O112": [4.43, 4.34, 6.48], "F113": [7.45, 9.2, 6.78]}}, "gap_in_hse06_ev": 5.89, "gap_in_r2scan_ev": 4.81, "levels": [{"charges": "0/−1", "above_valence_edge_in_hse06_ev": 1.15, "below_conduction_edge_in_hse06_ev": 4.74, "above_valence_edge_in_r2scan_ev": 0.47, "notes_on_hse06": ["Here the spin changes on the atoms beside the F, and hardly on the F itself."]}], "vertical_levels": [{"from_charge": "0", "to_charge": "−1", "above_valence_edge_in_hse06_ev": 2.95, "below_conduction_edge_in_hse06_ev": 2.93}], "states_in_hse06": [{"charge": "0", "unpaired_electrons": 1, "carriers": "on or beside the defect", "lowest_of_the_charges_tried_at_fermi_levels": "below 1.15 eV", "formation_energy_in_hse06_ev": -1.2, "formation_energy_in_r2scan_ev": -1.57, "bonds_of_the_added_F": "Al at 1.75, Hf at 2.25, Hf at 2.76 Å", "atoms_with_most_spin": [{"atom": "O102", "spin": 0.52, "from_the_added_atom_angstrom": 2.5, "bonds": "Al at 1.78, Al at 1.91, Al at 2.03 Å"}, {"atom": "O60", "spin": 0.43, "from_the_added_atom_angstrom": 3.5, "bonds": "Al at 1.84, Al at 1.92, Hf at 2.05 Å"}], "other_minima": [{"uncorrected_energy_over_this_in_hse06_ev": 0.12, "unpaired_electrons": 1, "carriers": "some trapped elsewhere in the film"}], "unpaired_electrons_tried_in_either_method": [1], "starts": {"HSE06": 3, "r²SCAN": 13}, "largest_force_ev_per_angstrom": 0.035, "relaxed_positions_of_atoms_that_moved_over_0.15_angstrom": {"Al6": [6.02, 9.36, 7.18], "Al27": [6.61, 6.73, 8.99], "O47": [6.17, 10.2, 8.78], "O60": [4.35, 8.99, 7.86], "O75": [1.63, 8.67, 6.33], "O82": [9.9, 8.7, 6.5], "O102": [5.9, 7.59, 7.29], "F113": [7.77, 9.3, 7.22]}}, {"charge": "−1", "unpaired_electrons": 0, "lowest_of_the_charges_tried_at_fermi_levels": "above 1.15 eV", "formation_energy_in_hse06_ev": -0.05, "formation_energy_in_r2scan_ev": -1.1, "correction_included_in_hse06_ev": 0.06, "bonds_of_the_added_F": "Al at 1.81, Hf at 2.19 Å", "unpaired_electrons_tried_in_either_method": [0], "starts": {"HSE06": 1, "r²SCAN": 9}, "largest_force_ev_per_angstrom": 0.008, "relaxed_positions_of_atoms_that_moved_over_0.15_angstrom": {"Al6": [5.94, 9.24, 7.21], "O47": [6.16, 10.19, 8.8], "O75": [1.63, 8.69, 6.33], "O82": [9.88, 8.7, 6.49], "O101": [8.05, 1.26, 7.42], "O102": [6.06, 7.49, 7.22], "F113": [7.74, 9.34, 7.23]}}]}